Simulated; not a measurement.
{"formula": "SrWO4", "space_group": "I4_1/a", "property": "relaxed structure and ground state", "method": {"name": "optB88-vdW", "program": "VASP 6.6.1", "in_general": "The crystal is relaxed with density functional theory in VASP, a plane-wave PAW code, using optB88-vdW, a nonlocal van der Waals functional, with spin. DFT starts from a learned potential's guess (PET-MAD or PET-OMat) where that lies near the starting structure, and from the starting structure too where the guess goes far. A few collinear magnetic orders are tried wherever a moment survives, and the relaxation keeps the starting symmetry unless such an order lowers it. All this is at 0 K, for perfectly ordered crystals, without zero-point energy, spin–orbit coupling or a Hubbard U. VASP gives the energies, forces and stresses, and our own optimiser moves the atoms and the cell, with the stress corrected for the finite cutoff."}, "values": {"volume_Å3_per_atom": 14.78, "density_g_per_cm3": 6.28, "formation_energy_eV_per_atom": -2.946, "band_gap_eV": 4.37, "least_direct_gap_eV": 4.37, "magnetic_order": "none"}, "structure": {"origin_choice": 2, "cell": {"a": 5.441, "c": 11.985}, "sites": [["Sr", "4a", 0, 0.25, 0.125], ["W", "4b", 0, 0.25, 0.625], ["O", "16f", 0.1407, 0.0125, 0.7079]], "relaxed_in": "optB88-vdW", "starting_structure": "a calculated one from the Materials Project", "before_relaxation": {"space_group": "I4_1/a", "origin_choice": 2, "cell": {"a": 5.44, "c": 11.94}, "sites": [["Sr", "4a", 0, 0.25, 0.125], ["W", "4b", 0, 0.25, 0.625], ["O", "16f", 0.1422, 0.0144, 0.708]]}}, "notes_on_the_results": {"notes": ["Relaxed SrWO₄: space group I4_1/a, 12 atoms in the primitive cell, 14.78 Å³ per atom, 6.28 g/cm³", "Neighbours: Sr has 8 O (4 at 2.58 and 4 at 2.62 Å) [SrO₈ triangular dodecahedron]. W has 4 O at 1.80 Å [WO₄ tetrahedron]. O has 1 W at 1.80 Å and 2 Sr at 2.58 and 2.62 Å. The shortest Sr–W distance is 3.85 Å.", "Formation energy: −2.946 eV per atom, from fcc Sr (space group Fm-3m), bcc W (space group Im-3m) and O₂ molecules.", "Magnetism: no moments survive from a start with parallel spins.", "Band gap (optB88-vdW): 4.37 eV, direct, at Γ."]}, "run_times": {"this_calculation": ["VASP, optB88-vdW single point, 2 runs (12 atoms): 64 s (128 k-points) and 8.0 min (32 k-points, spin-polarised, light settings) on 16 vCPUs.", "The learned potential PET-OMat, finite-difference Hessian to precondition DFT's relaxation (12 atoms): 10 s on 4 vCPUs (AMD EPYC).", "VASP, optB88-vdW relaxation (12 atoms, 32 k-points, 3 steps): 2.0 min on 16 vCPUs (Intel Xeon).", "VASP, optB88-vdW single point with band energies (12 atoms, 75 k-points, bands at 52 k-points): 2.1 min on 16 vCPUs (AMD EPYC).", "Together these used 3.5 vCPU-hours."]}}